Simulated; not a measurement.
{"formula": "ScPt9Al2", "space_group": "P4/mmm", "property": "Bader charges", "method": {"name": "r²SCAN, with Bader's analysis of the density", "program": "our DFT code", "known_error": "In our tests on over 100 crystals, our DFT code's and VASP's mean charges of an element differed by 0.01 e in the median, and by about 0.3 e at most, in perchlorates, where our DFT code's match a calculation with all the electrons."}, "notes": ["Sites are numbered by element in the order of the structure's list, and are given only where an element's atoms differ by 0.05 e or more.", "A Bader charge is not an oxidation state: in a salt it's usually smaller, and in an alloy it also counts how the atoms share the space.", "Our own script averages the atoms' charges, and gives any maximum of the density on a bond between two like atoms of a non-metal or metalloid to those atoms.", "Electrons between the atoms, as in an electride, count as an atom's unless the density has a maximum there.", "The values leave out spin–orbit coupling."], "structure": {"cell": {"a": 3.924, "c": 11.734}, "sites": [["Sc", "1a", 0, 0, 0], ["Pt", "1c", 0.5, 0.5, 0], ["Pt", "2e", 0, 0.5, 0.5], ["Pt", "2h", 0.5, 0.5, 0.3365], ["Pt", "4i", 0, 0.5, 0.1726], ["Al", "2g", 0, 0, 0.337]], "relaxed_in": "r²SCAN", "starting_structure": "a calculated one from the Alexandria database"}, "values": {"mean_charges_e": {"Sc": 1.71, "Pt": -0.67, "Al": 2.15}, "charges_of_unlike_sites_e": {"Pt1": -0.58, "Pt2": -0.75, "Pt3": -0.68, "Pt4": -0.64}, "mean_basin_volumes_Å3": {"Sc": 9.0, "Pt": 17.9, "Al": 5.2}}, "ground_state": {"method": "r²SCAN", "program": "our DFT code", "energy_above_hull_meV_per_atom": 9, "magnetic_order": "none"}, "run_times": {"this_property": ["Our DFT code, r²SCAN single point with Bader charges (12 atoms, 486 k-points): 32 s on 4 vCPUs (AMD EPYC)."]}}